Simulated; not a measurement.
{"formula": "Sc3IrO6", "space_group": "R-3", "property": "spin–orbit splittings at the band edges", "method": {"name": "r²SCAN with spin–orbit coupling", "program": "dft", "known_error": "In our tests on 11 semiconductors with no atom heavier than tellurium, r²SCAN's split-off energies were typically 5% under the measured ones (in Carrier and Wei, arXiv:cond-mat/0403409), while its gaps are usually too narrow, and its spin splittings have had only one test against measurement (Sakano et al., arXiv:1205.3005)."}, "notes": ["The bands, and so the gap, were made self-consistent with spin–orbit coupling, with no atom moved.", "The crystal has an inversion, which with time reversal keeps every level twofold, so no band's spins are split.", "Coordinates of k are in the reciprocal axes of the conventional cell.", "The remaining notes are on the crystal's structure and ground state.", "In our tests on compounds of Rh, Ir, Pd, Pt or Au with oxygen or a halogen, the gap in r²SCAN was typically 30 to 50% narrower than HSE06's, which may itself be too wide.", "With spin–orbit coupling a gap in r²SCAN is usually too narrow, so it needn't be nearer the real one than the gap without."], "values": {"r²SCAN_gap_without_the_coupling_eV": 2.51, "r²SCAN_gap_with_the_coupling_eV": 2.35, "valence_top_at": "zone-boundary point k = (0.5, 0.5, 0)", "conduction_bottom_at": "zone-boundary point k = (0.5, 0.5, 0)", "valence_spin_splitting_meV": 0, "valence_spin_splitting_coefficient_α_eV_Å": 0, "conduction_spin_splitting_meV": 0, "conduction_spin_splitting_coefficient_α_eV_Å": 0}, "structure": {"cell": {"a": 8.851, "c": 10.367}, "sites": [["Sc", "18f", 0.0425, 0.2665, 0.2057], ["Ir", "3a", 0, 0, 0], ["Ir", "3b", 0, 0, 0.5], ["O", "18f", 0.0212, 0.2148, 0.4011], ["O", "18f", 0.0275, 0.1861, 0.8694]], "relaxed_in": "r²SCAN", "starting_structure": "a calculated one from the Alexandria database"}, "ground_state": {"method": "r²SCAN", "program": "dft", "energy_above_hull_meV_per_atom": 74, "magnetic_order": "none"}, "notes_on_the_results": {"notes": ["Without the coupling, the valence edge at the zone-boundary point k = (0.5, 0.5, 0) has three levels within 276 meV. With it, the second pair of levels there lies 62 meV lower than the first, and the third 581 meV lower. The closest fit to one threefold level has a split-off energy of 498 meV. That doesn't count as a value, since without the coupling another level lies only 115 meV beyond them, and may be among those pairs.", "Without the coupling, the conduction edge isn't a threefold level that lies clear of the other bands, so it gets no split-off energy."]}, "run_times": {"this_property": ["r²SCAN+SOC single point with band energies (20 atoms, 54 k-points, with a search for the band edges over many further k-points): 15 s on 16 vCPUs (AMD EPYC)."]}}